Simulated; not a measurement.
{"material": "K on α-Ga₂O₃(0001)", "family": "contacts to zinc oxide and gallium oxide", "design": {"semiconductor": "alpha-Ga2O3", "face": "(0001)", "contact": "K"}, "name": "K on α-Ga₂O₃(0001)", "semiconductor": "alpha-Ga2O3", "semiconductor_face": "(0001)", "contact": "K", "contact_structure": "bcc", "contact_space_group": "Im-3m", "spin": "none, so any magnetic order is left out", "terminating_element": null, "segregated_element": null, "method": "Periodic cells of alternating semiconductor and contact, each with two interfaces and its own orientation of the contact, which takes the strain. The learned potential PET-MAD chose each cell's endings and arrangement. Our DFT code then relaxed all but the semiconductor's middle in r²SCAN (PAW, 480 eV). A barrier joins r²SCAN's Fermi level to the bulk's HSE06 band edges through the electrostatic potential in that middle, with spin–orbit coupling in the valence edge. It and the interface energy are means of the cell's two interfaces. The interface energy is against the bulk semiconductor and the strained contact, whose strain energy is the learned potential's, at the chemical potentials given, which are in the middle of any range that is left free, and against the pure element for any added atoms. That with no reservoir has each cell at the potentials that favour it least, of those that the two crystals allow. A relaxation has settled once its forces are under 0.12 eV/Å and the next step promises under 0.03 eV, or once they are under 0.35 eV/Å and two steps have gained under 0.03 eV.", "check_against_measurements": {"summary": "This method failed its comparison with measurements on such contacts. Against published electron barriers of 28 contacts on ZnO and β-Ga₂O₃, it was 0.57 eV off (root mean square), and 0.28 eV too low on average. The difference between two contacts was 0.75 eV off, which is worse than the 0.25 eV of predicting none, as it makes barriers vary with the metal far more than measured ones do. Compounds and interface energies are unchecked. That comparison came before the search was made to favour stoichiometric faces, and a rerun of most of its cases was still worse than predicting none. The calculated gaps of ZnO and β-Ga₂O₃ are only 2.50 and 4.19 eV, against a measured 3.35 (as quoted in Allen's thesis, University of Canterbury, 2008) and 4.88 (as quoted by Mock et al., Physical Review B 96, 245205, 2017), so hole barriers are probably too low. So these values are this method's, and aren't known to be a real contact's.", "properties": {}}, "notes": ["every interface is clean and at 0 K; the search lets the outer 3 to 4 Å of each crystal mix, which for a reactive metal can take up most or all of the contact, as that may be only 11 Å thick", "the search is short and can miss the lowest arrangement, and the barriers have no image lowering or band bending", "the k-mesh is shifted to leave out the zone's centre, so states at a band's very edge aren't sampled; a negative barrier means that the Fermi level lies in the band, and its size is rough", "VASP supplied the band edges' small steps from the k-mesh to the true extrema, and the spin–orbit shift", "in choosing the cells, any more or less O than a stoichiometric face has was priced at whichever end of the semiconductor's range of chemical potentials favours it least"], "caution": "Some of these results are doubtful; see the notes after them.", "electron_barrier_eV": -0.39, "hole_barrier_eV": 5.01, "hse06_band_gap_eV": 4.62, "interface_energy_J_per_m2": -0.6, "interface_energy_with_no_reservoir_J_per_m2": -0.01, "values_are": "means over the cells", "cells_without_a_result": 0, "barrier_standard_error_eV": 0.43, "barrier_standard_error_is": "from the difference between a cell's two interfaces", "chemical_potentials_against_the_elements_eV": {"Ga": -2.59, "O": -1.72, "K": 0.0}, "cells": [{"contact_face": "(211)", "contact_strains_percent": [-1.0, -6.7], "area_angstrom2": 64.5, "formula": "Ga60K13O93", "electron_barrier_eV": -0.3, "hole_barrier_eV": 4.92, "interface_energy_J_per_m2": -0.84, "rough_electron_barriers_at_the_semiconductors_upper_and_lower_faces_from_the_field_in_its_middle_eV": [-1.11, 0.51], "depth_of_the_deepest_atom_whose_bonding_differs_from_the_bulks_angstrom": 5.1, "k_mesh": [4, 4, 1], "largest_force_eV_per_angstrom": 0.097, "relaxation_settled": true, "thickest_mixed_layer_angstrom": 0.3, "contact_atoms": 13, "contact_atoms_over_3.6_angstrom_from_the_semiconductors": 2, "structure_from_the_learned_potential": {"lattice_angstrom": [[0.0, 8.633, 0.0], [-7.476, -4.317, 0.0], [-1.695, -1.59, 34.205]], "species": ["O", "O", "K", "K", "K", "K", "Ga", "Ga", "O", "O", "O", "O", "O", "O", "O", "O", "O", "Ga", "Ga", "Ga", "Ga", "Ga", "Ga", "Ga", "O", "O", "O", "O", "O", "O", "O", "O", "O", "Ga", "Ga", "Ga", "Ga", "Ga", "Ga", "O", "O", "O", "O", "O", "O", "O", "O", "O", "Ga", "Ga", "Ga", "Ga", "Ga", "Ga", "O", "O", "O", "O", "O", "O", "O", "O", "O", "Ga", "Ga", "Ga", "Ga", "Ga", "Ga", "O", "O", "O", "O", "O", "O", "O", "O", "O", "Ga", "Ga", "Ga", "Ga", "Ga", "Ga", "O", "O", "O", "O", "O", "O", "O", "O", "O", "Ga", "Ga", "Ga", "Ga", "Ga", "Ga", "O", "O", "O", "O", "O", "O", "O", "O", "O", "Ga", "Ga", "Ga", "Ga", "Ga", "Ga", "O", "O", "O", "O", "O", "O", "O", "O", "O", "Ga", "Ga", "Ga", "Ga", "Ga", "Ga", "O", "O", "O", "O", "O", "O", "O", "O", "O", "Ga", "Ga", "Ga", "Ga", "Ga", "Ga", "Ga", "Ga", "O", "O", "O", "O", "O", "O", "O", "O", "O", "Ga", "K", "K", "K", "K", "O", "K", "K", "K", "K", "K"], "cartesian_positions_angstrom": [[-7.34, -1.315, -11.48], [-2.622, -1.372, -11.435], [-4.955, -0.078, -11.266], [-4.806, 5.368, -11.101], [-2.194, 1.464, -11.118], [-0.268, 5.789, -11.089], [-7.409, -1.418, -9.642], [-2.504, -1.412, -9.59], [-5.883, 1.349, -9.107], [-3.204, 2.872, -9.102], [-5.659, -1.506, -9.047], [-5.784, 4.38, -8.994], [-3.306, 0.149, -9.014], [-0.866, 1.425, -9.015], [-3.396, 5.738, -8.957], [-0.778, 4.413, -8.988], [-0.76, 7.136, -8.983], [-4.946, 2.817, -8.503], [0.001, 0.007, -8.123], [-2.449, 4.337, -8.127], [-4.968, -0.026, -8.077], [-4.98, -2.852, -7.741], [-2.415, 1.465, -7.786], [-0.016, 5.727, -7.748], [-4.223, 1.525, -6.959], [-6.609, 2.93, -6.864], [-4.074, 4.289, -6.82], [-6.479, 0.017, -6.738], [-6.687, -2.997, -6.737], [-1.73, 2.997, -6.755], [-4.221, -1.287, -6.725], [-1.505, 0.026, -6.751], [-1.71, 5.632, -6.729], [-0.003, 2.881, -5.928], [-2.472, -1.427, -5.919], [-4.98, 2.894, -5.78], [-5.017, -0.059, -5.274], [-7.496, -4.269, -5.317], [-2.46, 4.328, -5.327], [-3.259, -0.104, -4.521], [-0.768, 1.584, -4.487], [-3.463, 2.901, -4.489], [-5.766, 4.183, -4.486], [-3.251, 5.884, -4.503], [-5.978, -1.462, -4.475], [-0.741, 4.192, -4.492], [-5.719, 1.548, -4.496], [-0.96, 7.208, -4.51], [-2.492, 1.439, -3.657], [-4.984, -2.878, -3.657], [0.0, 5.755, -3.657], [0.0, 2.878, -3.064], [-2.492, -1.439, -3.064], [-4.984, 2.878, -3.064], [-6.72, 0.128, -2.24], [-1.736, 2.75, -2.24], [-6.498, -2.878, -2.24], [-1.736, 0.128, -2.24], [-4.228, -1.567, -2.24], [-1.513, 5.755, -2.24], [-4.228, 4.445, -2.24], [-6.72, 2.75, -2.24], [-4.005, 1.439, -2.24], [-4.984, 0.0, -1.417], [-7.476, -4.316, -1.417], [-2.492, 4.316, -1.417], [-2.492, 1.439, -0.823], [-4.984, 5.755, -0.823], [-7.476, 1.439, -0.823], [-0.757, 1.311, 0.0], [-5.741, -1.311, 0.0], [-0.979, 4.316, 0.0], [-3.249, 5.627, 0.0], [-0.757, 7.322, 0.0], [-3.471, 0.0, 0.0], [-5.741, 1.311, 0.0], [-3.249, 3.006, 0.0], [-5.963, 4.316, 0.0], [0.0, 2.878, 0.823], [-2.492, -1.439, 0.823], [-4.984, 2.878, 0.823], [-4.984, 0.0, 1.417], [-7.476, -4.316, 1.417], [-2.492, 4.316, 1.417], [-4.228, 1.567, 2.24], [-6.72, -0.128, 2.24], [-4.005, -1.439, 2.24], [-6.72, -2.75, 2.24], [-1.736, -0.128, 2.24], [-6.498, 2.878, 2.24], [-1.736, 5.884, 2.24], [-4.228, 4.188, 2.24], [-1.513, 2.878, 2.24], [-2.492, 1.439, 3.064], [-4.984, -2.878, 3.064], [0.0, 5.755, 3.064], [0.0, 2.878, 3.657], [-2.492, -1.439, 3.657], [-4.984, 2.878, 3.657], [-5.75, -1.576, 4.511], [-3.234, 0.126, 4.511], [-5.965, 1.449, 4.527], [-0.756, 7.058, 4.535], [-5.741, 4.434, 4.534], [-0.979, 1.449, 4.522], [-3.261, 2.75, 4.534], [-0.752, 4.44, 4.53], [-3.471, 5.765, 4.519], [-4.982, -0.005, 5.243], [-7.484, -4.313, 5.248], [-2.491, 4.325, 5.309], [-2.473, 1.429, 5.893], [-5.003, -2.863, 5.895], [-0.002, 5.746, 5.922], [-4.222, 1.272, 6.735], [-4.235, -1.316, 6.749], [-1.773, 2.992, 6.788], [-6.517, -0.024, 6.773], [-1.52, -0.04, 6.765], [-1.722, 5.637, 6.8], [-4.012, 4.372, 6.772], [-6.728, -2.99, 6.786], [-6.655, 2.96, 6.843], [-4.874, 2.865, 7.44], [-0.052, 2.885, 7.604], [-2.53, 7.175, 7.591], [-5.01, -0.032, 8.039], [-0.011, -0.014, 8.036], [-2.497, 4.34, 8.188], [-3.571, 2.888, 8.958], [-0.771, 4.188, 9.029], [-3.276, 5.888, 9.031], [-0.776, 1.505, 9.069], [-3.316, -0.085, 9.061], [-0.886, 7.229, 9.148], [-5.753, 1.335, 9.258], [-5.901, -1.394, 9.162], [-5.953, 4.27, 9.256], [-2.524, 1.456, 10.014], [-0.079, 5.695, 10.108], [-4.97, 5.779, 10.078], [-4.984, 2.886, 10.349], [-2.51, 7.19, 10.41], [-0.061, 2.885, 10.429], [-5.08, 0.062, 10.794], [-7.425, 4.279, 10.791], [-1.766, 2.807, 11.193], [-1.721, 0.061, 11.269], [-1.638, 5.782, 11.307], [-4.058, 1.499, 11.324], [-4.318, 4.39, 11.318], [-4.192, -1.473, 11.283], [-6.638, 2.728, 11.391], [-6.806, 0.024, 11.43], [-6.647, -2.808, 11.415], [-2.568, 4.3, 11.915], [-1.456, 1.584, 13.395], [-4.907, -2.52, 13.416], [-4.859, 2.71, 13.481], [-0.383, 5.713, 13.517], [-2.626, 4.166, 13.732], [-2.661, 4.301, 16.262], [-6.676, 2.69, 18.077], [-6.2, -1.438, 17.592], [-2.046, 1.307, 20.279], [-3.69, 5.63, 20.407]]}, "structure_relaxed_in_r2scan": {"lattice_angstrom": [[0.0, 8.633, 0.0], [-7.476, -4.317, 0.0], [-1.608, -1.368, 34.283]], "species": ["O", "O", "K", "K", "K", "K", "Ga", "Ga", "O", "O", "O", "O", "O", "O", "O", "O", "O", "Ga", "Ga", "Ga", "Ga", "Ga", "Ga", "Ga", "O", "O", "O", "O", "O", "O", "O", "O", "O", "Ga", "Ga", "Ga", "Ga", "Ga", "Ga", "O", "O", "O", "O", "O", "O", "O", "O", "O", "Ga", "Ga", "Ga", "Ga", "Ga", "Ga", "O", "O", "O", "O", "O", "O", "O", "O", "O", "Ga", "Ga", "Ga", "Ga", "Ga", "Ga", "O", "O", "O", "O", "O", "O", "O", "O", "O", "Ga", "Ga", "Ga", "Ga", "Ga", "Ga", "O", "O", "O", "O", "O", "O", "O", "O", "O", "Ga", "Ga", "Ga", "Ga", "Ga", "Ga", "O", "O", "O", "O", "O", "O", "O", "O", "O", "Ga", "Ga", "Ga", "Ga", "Ga", "Ga", "O", "O", "O", "O", "O", "O", "O", "O", "O", "Ga", "Ga", "Ga", "Ga", "Ga", "Ga", "O", "O", "O", "O", "O", "O", "O", "O", "O", "Ga", "Ga", "Ga", "Ga", "Ga", "Ga", "Ga", "Ga", "O", "O", "O", "O", "O", "O", "O", "O", "O", "Ga", "K", "K", "K", "K", "O", "K", "K", "K", "K", "K"], "cartesian_positions_angstrom": [[-7.309, -1.317, -11.43], [-2.632, -1.399, -11.397], [-4.944, -0.042, -11.299], [-4.817, 5.344, -11.159], [-2.094, 1.427, -11.254], [-0.31, 5.789, -11.174], [-7.406, -1.415, -9.63], [-2.508, -1.416, -9.588], [-5.897, 1.35, -9.061], [-3.173, 2.868, -9.076], [-5.67, -1.511, -8.984], [-5.768, 4.371, -8.944], [-3.304, 0.143, -8.971], [-0.86, 1.424, -8.987], [-3.397, 5.739, -8.911], [-0.768, 4.415, -8.95], [-0.762, 7.135, -8.951], [-4.917, 2.804, -8.56], [0.001, 0.005, -8.113], [-2.436, 4.344, -8.116], [-4.967, -0.028, -8.063], [-4.972, -2.855, -7.73], [-2.413, 1.464, -7.798], [-0.011, 5.74, -7.748], [-4.227, 1.53, -6.933], [-6.658, 2.951, -6.783], [-4.055, 4.308, -6.761], [-6.479, 0.027, -6.7], [-6.68, -2.995, -6.707], [-1.736, 2.995, -6.726], [-4.227, -1.281, -6.685], [-1.513, 0.038, -6.722], [-1.702, 5.634, -6.696], [-0.006, 2.882, -5.933], [-2.472, -1.423, -5.924], [-4.984, 2.902, -5.788], [-5.021, -0.054, -5.273], [-7.492, -4.28, -5.328], [-2.469, 4.329, -5.331], [-3.267, -0.101, -4.497], [-0.761, 1.577, -4.466], [-3.467, 2.899, -4.468], [-5.765, 4.182, -4.461], [-3.249, 5.886, -4.477], [-5.978, -1.455, -4.451], [-0.75, 4.19, -4.469], [-5.717, 1.552, -4.474], [-0.968, 7.212, -4.482], [-2.492, 1.439, -3.657], [-4.984, -2.878, -3.657], [0.0, 5.755, -3.657], [0.0, 2.878, -3.064], [-2.492, -1.439, -3.064], [-4.984, 2.878, -3.064], [-6.72, 0.128, -2.24], [-1.736, 2.75, -2.24], [-6.498, -2.878, -2.24], [-1.736, 0.128, -2.24], [-4.228, -1.567, -2.24], [-1.513, 5.755, -2.24], [-4.228, 4.445, -2.24], [-6.72, 2.75, -2.24], [-4.005, 1.439, -2.24], [-4.984, 0.0, -1.417], [-7.476, -4.316, -1.417], [-2.492, 4.316, -1.417], [-2.492, 1.439, -0.823], [-4.984, 5.755, -0.823], [-7.476, 1.439, -0.823], [-0.757, 1.311, 0.0], [-5.741, -1.311, 0.0], [-0.979, 4.316, 0.0], [-3.249, 5.627, 0.0], [-0.757, 7.322, 0.0], [-3.471, 0.0, 0.0], [-5.741, 1.311, 0.0], [-3.249, 3.006, 0.0], [-5.963, 4.316, 0.0], [0.0, 2.878, 0.823], [-2.492, -1.439, 0.823], [-4.984, 2.878, 0.823], [-4.984, 0.0, 1.417], [-7.476, -4.316, 1.417], [-2.492, 4.316, 1.417], [-4.228, 1.567, 2.24], [-6.72, -0.128, 2.24], [-4.005, -1.439, 2.24], [-6.72, -2.75, 2.24], [-1.736, -0.128, 2.24], [-6.498, 2.878, 2.24], [-1.736, 5.884, 2.24], [-4.228, 4.188, 2.24], [-1.513, 2.878, 2.24], [-2.492, 1.439, 3.064], [-4.984, -2.878, 3.064], [0.0, 5.755, 3.064], [0.0, 2.878, 3.657], [-2.492, -1.439, 3.657], [-4.984, 2.878, 3.657], [-5.747, -1.575, 4.488], [-3.244, 0.129, 4.5], [-5.97, 1.443, 4.495], [-0.757, 7.06, 4.504], [-5.743, 4.438, 4.5], [-0.987, 1.442, 4.5], [-3.255, 2.747, 4.509], [-0.756, 4.442, 4.507], [-3.47, 5.759, 4.498], [-4.991, 0.0, 5.266], [-7.485, -4.316, 5.266], [-2.491, 4.317, 5.319], [-2.491, 1.433, 5.92], [-5.0, -2.877, 5.892], [-0.004, 5.745, 5.922], [-4.249, 1.309, 6.746], [-4.247, -1.309, 6.714], [-1.741, 2.995, 6.764], [-6.508, -0.02, 6.745], [-1.527, -0.048, 6.756], [-1.719, 5.641, 6.784], [-3.992, 4.35, 6.735], [-6.737, -3.016, 6.738], [-6.685, 2.964, 6.787], [-4.918, 2.918, 7.518], [-0.01, 2.867, 7.6], [-2.555, 7.174, 7.567], [-5.004, -0.028, 8.062], [-0.008, -0.032, 8.055], [-2.474, 4.309, 8.194], [-3.503, 2.841, 8.962], [-0.756, 4.174, 9.015], [-3.256, 5.884, 8.977], [-0.783, 1.472, 9.031], [-3.287, -0.119, 9.019], [-0.829, 7.246, 9.212], [-5.734, 1.29, 9.284], [-5.94, -1.469, 9.028], [-5.79, 4.16, 9.034], [-2.518, 1.43, 10.025], [-0.07, 5.658, 10.136], [-4.989, 5.725, 10.005], [-4.963, 2.876, 10.357], [-2.538, 7.137, 10.401], [-0.053, 2.832, 10.396], [-5.076, 0.073, 10.911], [-7.521, 4.19, 10.896], [-1.722, 2.741, 11.212], [-1.804, 0.021, 11.297], [-1.641, 5.744, 11.285], [-4.045, 1.506, 11.336], [-4.27, 4.381, 11.236], [-4.243, -1.517, 11.203], [-6.609, 2.697, 11.373], [-6.822, -0.033, 11.401], [-6.602, -2.912, 11.244], [-2.55, 4.238, 11.925], [-1.558, 1.463, 13.596], [-4.822, -2.533, 13.498], [-4.86, 2.66, 13.629], [-0.446, 5.664, 13.638], [-2.656, 4.127, 13.716], [-2.609, 4.082, 16.338], [-7.234, 3.241, 17.876], [-5.397, -0.574, 17.486], [-1.66, 1.592, 20.349], [-3.936, 5.642, 20.41]]}}, {"contact_face": "(211)", "contact_strains_percent": [-1.0, -6.7], "area_angstrom2": 64.5, "formula": "Ga63K14O97", "electron_barrier_eV": -0.48, "hole_barrier_eV": 5.1, "interface_energy_J_per_m2": -0.37, "rough_electron_barriers_at_the_semiconductors_upper_and_lower_faces_from_the_field_in_its_middle_eV": [-0.78, -0.17], "k_mesh": [4, 4, 1], "largest_force_eV_per_angstrom": 0.042, "relaxation_settled": true, "thickest_mixed_layer_angstrom": 0.2, "contact_atoms": 14, "contact_atoms_over_3.6_angstrom_from_the_semiconductors": 4, "structure_from_the_learned_potential": {"lattice_angstrom": [[0.0, 8.633, 0.0], [-7.476, -4.317, 0.0], [-0.534, -3.386, 36.178]], "species": ["K", "K", "K", "O", "K", "K", "O", "O", "O", "O", "O", "Ga", "Ga", "Ga", "Ga", "Ga", "Ga", "O", "O", "O", "O", "O", "O", "O", "O", "O", "Ga", "Ga", "Ga", "Ga", "Ga", "Ga", "O", "O", "O", "O", "O", "O", "O", "O", "O", "Ga", "Ga", "Ga", "Ga", "Ga", "Ga", "O", "O", "O", "O", "O", "O", "O", "O", "O", "Ga", "Ga", "Ga", "Ga", "Ga", "Ga", "O", "O", "O", "O", "O", "O", "O", "O", "O", "Ga", "Ga", "Ga", "Ga", "Ga", "Ga", "O", "O", "O", "O", "O", "O", "O", "O", "O", "Ga", "Ga", "Ga", "Ga", "Ga", "Ga", "O", "O", "O", "O", "O", "O", "O", "O", "O", "Ga", "Ga", "Ga", "Ga", "Ga", "Ga", "O", "O", "O", "O", "O", "O", "O", "O", "O", "Ga", "Ga", "Ga", "Ga", "Ga", "Ga", "O", "O", "O", "O", "O", "O", "O", "O", "O", "Ga", "Ga", "Ga", "Ga", "Ga", "Ga", "O", "O", "O", "O", "O", "O", "O", "O", "O", "Ga", "Ga", "Ga", "Ga", "Ga", "Ga", "Ga", "Ga", "O", "O", "O", "O", "O", "O", "O", "O", "O", "Ga", "K", "K", "K", "K", "O", "K", "K", "K", "K", "K"], "cartesian_positions_angstrom": [[-2.953, -1.067, -13.522], [-0.36, 2.619, -13.33], [-7.413, 3.757, -12.593], [-2.504, 1.328, -12.078], [-2.724, 4.153, -11.852], [-5.068, 0.525, -11.825], [-4.294, -2.12, -11.582], [-1.55, 6.625, -11.323], [-7.482, -0.07, -11.339], [-5.18, 3.582, -11.337], [-7.165, -2.786, -11.179], [-5.467, 5.383, -10.719], [-2.344, 1.267, -10.309], [-3.023, -1.723, -10.237], [-0.331, 5.704, -10.222], [-7.403, -1.39, -9.919], [-5.003, 2.909, -9.61], [-3.387, -0.066, -9.471], [-5.88, 1.325, -9.37], [-3.199, 2.723, -9.223], [-3.501, 5.556, -9.083], [-5.747, -1.55, -9.06], [-5.841, 4.45, -8.966], [-1.065, 1.401, -8.936], [-0.818, 4.346, -8.916], [-0.656, 6.962, -8.843], [-4.986, -0.007, -8.244], [-2.524, 4.289, -8.103], [-0.057, 8.582, -8.094], [-5.011, -2.866, -7.672], [-2.411, 1.47, -7.43], [-0.084, 5.774, -7.414], [-4.215, 1.345, -6.954], [-4.227, -1.296, -6.842], [-4.043, 4.289, -6.815], [-6.488, 0.031, -6.794], [-6.744, -3.002, -6.771], [-1.542, -0.038, -6.749], [-1.728, 3.031, -6.719], [-6.694, 2.994, -6.699], [-1.802, 5.611, -6.686], [0.031, 2.872, -5.898], [-2.544, -1.441, -5.89], [-4.969, 2.881, -5.894], [-5.004, -0.013, -5.34], [-7.46, -4.323, -5.267], [-2.487, 4.33, -5.265], [-3.268, -0.104, -4.552], [-0.765, 1.564, -4.512], [-3.465, 2.864, -4.537], [-5.723, 4.189, -4.493], [-3.272, 5.893, -4.504], [-5.958, -1.448, -4.531], [-0.736, 4.189, -4.51], [-5.73, 1.559, -4.537], [-0.988, 7.19, -4.5], [-2.492, 1.439, -3.657], [-4.984, -2.878, -3.657], [0.0, 5.755, -3.657], [0.0, 2.878, -3.064], [-2.492, -1.439, -3.064], [-4.984, 2.878, -3.064], [-6.72, 0.128, -2.24], [-1.736, 2.75, -2.24], [-6.498, -2.878, -2.24], [-1.736, 0.128, -2.24], [-4.228, -1.567, -2.24], [-1.513, 5.755, -2.24], [-4.228, 4.445, -2.24], [-6.72, 2.75, -2.24], [-4.005, 1.439, -2.24], [-4.984, 0.0, -1.417], [-7.476, -4.316, -1.417], [-2.492, 4.316, -1.417], [-2.492, 1.439, -0.823], [-4.984, 5.755, -0.823], [-7.476, 1.439, -0.823], [-0.757, 1.311, 0.0], [-5.741, -1.311, 0.0], [-0.979, 4.316, 0.0], [-3.249, 5.627, 0.0], [-0.757, 7.322, 0.0], [-3.471, 0.0, 0.0], [-5.741, 1.311, 0.0], [-3.249, 3.006, 0.0], [-5.963, 4.316, 0.0], [0.0, 2.878, 0.823], [-2.492, -1.439, 0.823], [-4.984, 2.878, 0.823], [-4.984, 0.0, 1.417], [-7.476, -4.316, 1.417], [-2.492, 4.316, 1.417], [-4.228, 1.567, 2.24], [-6.72, -0.128, 2.24], [-4.005, -1.439, 2.24], [-6.72, -2.75, 2.24], [-1.736, -0.128, 2.24], [-6.498, 2.878, 2.24], [-1.736, 5.884, 2.24], [-4.228, 4.188, 2.24], [-1.513, 2.878, 2.24], [-2.492, 1.439, 3.064], [-4.984, -2.878, 3.064], [0.0, 5.755, 3.064], [0.0, 2.878, 3.657], [-2.492, -1.439, 3.657], [-4.984, 2.878, 3.657], [-5.747, -1.574, 4.516], [-3.243, 0.117, 4.532], [-5.959, 1.446, 4.527], [-0.763, 7.058, 4.524], [-5.727, 4.44, 4.509], [-0.983, 1.453, 4.508], [-3.256, 2.743, 4.518], [-0.75, 4.45, 4.533], [-3.459, 5.76, 4.53], [-4.992, -0.003, 5.308], [-7.473, -4.312, 5.243], [-2.492, 4.308, 5.246], [-2.492, 1.46, 5.893], [-4.985, -2.902, 5.893], [0.012, 5.758, 5.92], [-1.479, 0.023, 6.734], [-6.708, -3.01, 6.749], [-4.266, -1.344, 6.768], [-6.688, 3.001, 6.77], [-1.694, 3.018, 6.762], [-4.193, 1.286, 6.79], [-4.009, 4.297, 6.78], [-6.508, 0.006, 6.794], [-1.723, 5.706, 6.844], [-2.532, -1.339, 7.436], [-7.438, -1.46, 7.588], [-4.965, 2.831, 7.605], [-2.471, 4.31, 8.033], [-7.431, 4.309, 8.04], [-4.996, -0.02, 8.185], [-3.2, -0.226, 8.956], [-5.727, 1.548, 9.028], [-5.945, -1.473, 9.027], [-3.394, 2.89, 9.073], [-0.757, 1.48, 9.061], [-5.792, 4.21, 9.147], [-0.821, 4.24, 9.136], [-3.206, 5.651, 9.257], [-0.763, 7.301, 9.264], [-2.485, 1.397, 10.014], [-5.005, -2.885, 10.073], [-7.379, 1.393, 10.101], [-2.496, -1.449, 10.35], [-7.458, -1.462, 10.403], [-4.956, 2.816, 10.425], [-2.486, 4.37, 10.788], [-0.008, 8.509, 10.804], [-4.035, 1.377, 11.187], [-6.589, -2.906, 11.275], [-1.676, 2.792, 11.271], [-6.676, -0.002, 11.294], [-4.132, -1.626, 11.319], [-1.762, 0.048, 11.329], [-1.533, 5.827, 11.385], [-4.212, 4.274, 11.415], [-6.582, 2.718, 11.428], [-4.929, -0.063, 11.908], [-5.336, -3.003, 13.429], [-3.149, 2.265, 13.394], [-2.41, -1.236, 13.491], [-7.28, 1.083, 13.493], [-4.798, -0.043, 13.724], [-4.9, -0.073, 16.244], [-1.122, 6.42, 18.102], [-4.76, 4.134, 17.889], [-1.002, 2.112, 19.125], [-4.747, -0.274, 20.612]]}, "structure_relaxed_in_r2scan": {"lattice_angstrom": [[0.0, 8.633, 0.0], [-7.476, -4.317, 0.0], [-0.306, -3.092, 36.088]], "species": ["K", "K", "K", "O", "K", "K", "O", "O", "O", "O", "O", "Ga", "Ga", "Ga", "Ga", "Ga", "Ga", "O", "O", "O", "O", "O", "O", "O", "O", "O", "Ga", "Ga", "Ga", "Ga", "Ga", "Ga", "O", "O", "O", "O", "O", "O", "O", "O", "O", "Ga", "Ga", "Ga", "Ga", "Ga", "Ga", "O", "O", "O", "O", "O", "O", "O", "O", "O", "Ga", "Ga", "Ga", "Ga", "Ga", "Ga", "O", "O", "O", "O", "O", "O", "O", "O", "O", "Ga", "Ga", "Ga", "Ga", "Ga", "Ga", "O", "O", "O", "O", "O", "O", "O", "O", "O", "Ga", "Ga", "Ga", "Ga", "Ga", "Ga", "O", "O", "O", "O", "O", "O", "O", "O", "O", "Ga", "Ga", "Ga", "Ga", "Ga", "Ga", "O", "O", "O", "O", "O", "O", "O", "O", "O", "Ga", "Ga", "Ga", "Ga", "Ga", "Ga", "O", "O", "O", "O", "O", "O", "O", "O", "O", "Ga", "Ga", "Ga", "Ga", "Ga", "Ga", "O", "O", "O", "O", "O", "O", "O", "O", "O", "Ga", "Ga", "Ga", "Ga", "Ga", "Ga", "Ga", "Ga", "O", "O", "O", "O", "O", "O", "O", "O", "O", "Ga", "K", "K", "K", "K", "O", "K", "K", "K", "K", "K"], "cartesian_positions_angstrom": [[-3.061, -1.293, -13.693], [-0.19, 2.725, -13.455], [-7.576, 3.797, -12.688], [-2.525, 1.335, -12.052], [-2.751, 4.1, -12.069], [-5.066, 0.638, -11.99], [-4.363, -2.159, -11.569], [-1.622, 6.582, -11.322], [-7.437, -0.049, -11.319], [-5.217, 3.51, -11.338], [-7.22, -2.784, -11.172], [-5.536, 5.301, -10.795], [-2.319, 1.25, -10.312], [-3.098, -1.738, -10.261], [-0.376, 5.718, -10.246], [-7.372, -1.362, -9.94], [-5.004, 2.894, -9.602], [-3.396, -0.069, -9.461], [-5.903, 1.343, -9.259], [-3.208, 2.712, -9.151], [-3.495, 5.592, -9.015], [-5.771, -1.53, -8.997], [-5.836, 4.455, -8.971], [-1.068, 1.398, -8.913], [-0.82, 4.364, -8.902], [-0.654, 6.98, -8.85], [-4.966, -0.005, -8.245], [-2.523, 4.296, -8.103], [-0.056, 8.588, -8.108], [-5.008, -2.859, -7.695], [-2.419, 1.484, -7.453], [-0.058, 5.764, -7.466], [-4.207, 1.326, -6.881], [-4.227, -1.297, -6.806], [-4.031, 4.301, -6.776], [-6.488, 0.036, -6.747], [-6.731, -3.012, -6.741], [-1.537, -0.02, -6.722], [-1.731, 3.029, -6.688], [-6.699, 2.993, -6.685], [-1.771, 5.615, -6.667], [0.037, 2.877, -5.908], [-2.532, -1.442, -5.906], [-4.97, 2.883, -5.898], [-4.994, -0.007, -5.349], [-7.46, -4.32, -5.284], [-2.485, 4.331, -5.278], [-3.264, -0.115, -4.517], [-0.757, 1.565, -4.486], [-3.468, 2.872, -4.506], [-5.729, 4.187, -4.47], [-3.263, 5.893, -4.482], [-5.957, -1.44, -4.503], [-0.744, 4.185, -4.476], [-5.724, 1.561, -4.503], [-0.984, 7.197, -4.474], [-2.492, 1.439, -3.657], [-4.984, -2.878, -3.657], [0.0, 5.755, -3.657], [0.0, 2.878, -3.064], [-2.492, -1.439, -3.064], [-4.984, 2.878, -3.064], [-6.72, 0.128, -2.24], [-1.736, 2.75, -2.24], [-6.498, -2.878, -2.24], [-1.736, 0.128, -2.24], [-4.228, -1.567, -2.24], [-1.513, 5.755, -2.24], [-4.228, 4.445, -2.24], [-6.72, 2.75, -2.24], [-4.005, 1.439, -2.24], [-4.984, 0.0, -1.417], [-7.476, -4.316, -1.417], [-2.492, 4.316, -1.417], [-2.492, 1.439, -0.823], [-4.984, 5.755, -0.823], [-7.476, 1.439, -0.823], [-0.757, 1.311, 0.0], [-5.741, -1.311, 0.0], [-0.979, 4.316, 0.0], [-3.249, 5.627, 0.0], [-0.757, 7.322, 0.0], [-3.471, 0.0, 0.0], [-5.741, 1.311, 0.0], [-3.249, 3.006, 0.0], [-5.963, 4.316, 0.0], [0.0, 2.878, 0.823], [-2.492, -1.439, 0.823], [-4.984, 2.878, 0.823], [-4.984, 0.0, 1.417], [-7.476, -4.316, 1.417], [-2.492, 4.316, 1.417], [-4.228, 1.567, 2.24], [-6.72, -0.128, 2.24], [-4.005, -1.439, 2.24], [-6.72, -2.75, 2.24], [-1.736, -0.128, 2.24], [-6.498, 2.878, 2.24], [-1.736, 5.884, 2.24], [-4.228, 4.188, 2.24], [-1.513, 2.878, 2.24], [-2.492, 1.439, 3.064], [-4.984, -2.878, 3.064], [0.0, 5.755, 3.064], [0.0, 2.878, 3.657], [-2.492, -1.439, 3.657], [-4.984, 2.878, 3.657], [-5.742, -1.573, 4.498], [-3.246, 0.122, 4.508], [-5.961, 1.442, 4.506], [-0.758, 7.058, 4.499], [-5.731, 4.443, 4.491], [-0.984, 1.445, 4.491], [-3.25, 2.742, 4.498], [-0.753, 4.449, 4.507], [-3.464, 5.755, 4.505], [-4.989, -0.003, 5.322], [-7.473, -4.316, 5.262], [-2.492, 4.309, 5.267], [-2.492, 1.451, 5.91], [-4.981, -2.896, 5.908], [0.013, 5.754, 5.927], [-1.488, 0.003, 6.728], [-6.717, -3.012, 6.732], [-4.246, -1.337, 6.756], [-6.695, 3.005, 6.752], [-1.696, 3.014, 6.751], [-4.208, 1.294, 6.769], [-4.001, 4.297, 6.76], [-6.499, -0.002, 6.771], [-1.726, 5.68, 6.809], [-2.519, -1.371, 7.493], [-7.44, -1.457, 7.596], [-4.971, 2.844, 7.614], [-2.468, 4.301, 8.056], [-7.44, 4.312, 8.056], [-4.991, -0.02, 8.199], [-3.207, -0.199, 8.963], [-5.736, 1.547, 9.014], [-5.949, -1.482, 9.001], [-3.403, 2.881, 9.048], [-0.766, 1.485, 9.048], [-5.775, 4.206, 9.088], [-0.801, 4.233, 9.099], [-3.204, 5.692, 9.2], [-0.786, 7.292, 9.238], [-2.494, 1.403, 10.035], [-5.0, -2.893, 10.071], [-7.391, 1.392, 10.103], [-2.512, -1.448, 10.367], [-7.452, -1.457, 10.401], [-4.962, 2.812, 10.42], [-2.493, 4.366, 10.87], [-0.028, 8.513, 10.866], [-4.036, 1.404, 11.206], [-6.587, -2.906, 11.249], [-1.675, 2.783, 11.253], [-6.678, 0.006, 11.278], [-4.154, -1.608, 11.278], [-1.781, 0.04, 11.334], [-1.534, 5.83, 11.366], [-4.245, 4.307, 11.354], [-6.591, 2.711, 11.39], [-4.931, -0.052, 11.921], [-5.446, -2.968, 13.556], [-3.067, 2.223, 13.545], [-2.416, -1.223, 13.633], [-7.268, 1.062, 13.598], [-4.806, -0.065, 13.712], [-4.96, -0.08, 16.239], [-1.171, 6.31, 18.292], [-4.945, 4.152, 18.065], [-1.152, 2.047, 18.422], [-4.847, -0.224, 20.334]]}}], "notes_on_the_results": {"notes": ["at electron barriers under 0.27 eV the Fermi level is inside r²SCAN's own conduction band, whose electrons may hold the barrier up", "a negative interface energy may mean that the two crystals gain by reacting, or may come from where a free chemical potential was put in its range. The barrier is that of the arrangements found, and another search could give a different one", "the search could add or remove atoms at the chemical potentials given, as if from a reservoir, and the interface energy includes what that gained; had the two crystals been their only source, with pure elements left over, the same cells would give −0.01 J/m², or less if those elements reacted in turn", "in cells 1 and 2 the thin contact has sheared, changed its structure or lost its order, as most atoms in its middle have left its crystal's sites, and the interface energy includes what that gained"]}, "run_times": ["structure search with the learned potential PET-MAD, 2 runs (166 to 174 atoms): 655 to 692 s each on 16 vCPUs (AMD EPYC).", "r²SCAN relaxation in our DFT code, 2 runs (166 to 174 atoms): 497 to 505 s each on 16 vCPUs (Intel Xeon).", "r²SCAN single point in our DFT code (166 atoms): 1,520 s on 16 vCPUs (Intel Xeon).", "r²SCAN single point in our DFT code (174 atoms): 366 s on 16 vCPUs (Intel Xeon)."]}